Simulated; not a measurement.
{"formula": "CaNiP2O7", "space_group": "P2_1/c", "property": "band gap and magnetic moments under pressure", "method": {"name": "r²SCAN+U (U = 2.4 eV on Ni), from cells of slightly less and more volume with the shape and atoms relaxed, at 0 K", "program": "dft", "known_error": "In our tests of r²SCAN on nine mostly stiff crystals without moments, the gap's dE/d ln V was on average 1.0 eV from the measured one and its dE/dP 7 meV per GPa, though a soft crystal's error per GPa can be many times that, and those tests say nothing of a magnet's slopes."}, "notes": ["The remaining notes are on the crystal's structure and ground state.", "In our tests on oxides of divalent Mn or Ni, the gap in r²SCAN with a U was mostly too narrow, by up to 1.8 eV.", "r²SCAN+U can choose the wrong magnetic order, or give one to a crystal that really has none."], "caution": "Some of these results are doubtful; see the notes after them.", "structure": {"cell": {"a": 7.237, "b": 8.651, "c": 8.998, "beta": 116.51}, "sites": [["Ca", "4e", 0.2342, 0.0482, 0.3943], ["Ni", "4e", 0.2713, 0.07, 0.8823], ["P", "4e", 0.0264, 0.7524, 0.9642], ["P", "4e", 0.4579, 0.7279, 0.266], ["O", "4e", 0.0395, 0.1063, 0.643], ["O", "4e", 0.0601, 0.6063, 0.3806], ["O", "4e", 0.1107, 0.2232, 0.9506], ["O", "4e", 0.2446, 0.6915, 0.1057], ["O", "4e", 0.3874, 0.2373, 0.305], ["O", "4e", 0.4459, 0.6249, 0.852], ["O", "4e", 0.4866, 0.5841, 0.374]], "relaxed_in": "r²SCAN+U (U = 2.4 eV on Ni)", "starting_structure": "a calculated one from the Materials Project"}, "values": {"gap_slope_with_pressure_meV_per_GPa": null, "gap_slope_with_log_volume_eV": null, "least_direct_gap_slope_with_log_volume_eV": null, "log_moment_slope_with_log_volume": -0.01, "hydrostatic_bulk_modulus_GPa": 112}, "ground_state": {"method": "r²SCAN+U", "program": "dft", "energy_above_hull_meV_per_atom": 27, "band_gap_eV": 4.35, "magnetic_order": "antiferromagnetic", "kind_of_order_is_decided_in_this_method": false}, "notes_on_the_results": {"notes": ["With 2% less and more volume (steps of 0.02 in ln V), and the shape and atoms relaxed, in the same magnetic order, the pressure changes by +2.32 and −2.14 GPa, which is a bulk modulus of 112 GPa. Each 1% of volume changes a by 0.24%, b by 0.38% and c by 0.38%, and the angles too.", "The r²SCAN+U gap changes by +69 meV when squeezed and by −84 meV when stretched. Those make no single slope. The squeezed side alone gives a dE/d ln V of −3.45 eV and the stretched side −4.18, and neither counts as a result.", "The least direct gap changes by +70 meV when squeezed and by −85 meV when stretched. Those make no single slope. The squeezed side alone gives a dE/d ln V of −3.52 eV and the stretched side −4.24, and neither counts as a result.", "The integral of the spin density's size, which is 0.18 μB per atom, changes by +0.02% when squeezed and by −0.03% when stretched, so d ln m/d ln V is −0.01.", "The remaining notes are on the crystal's structure and ground state.", "Another structure of this formula, a measured one (COD 1537178) in space group P-1, lies 22 meV per atom below the crystal.", "The magnetic order is undecided, since the lowest states are too close to rank with confidence."]}, "run_times": {"this_property": ["r²SCAN+U relaxation in a fixed cell, 7 runs (44 atoms, 90 k-points, spin-polarised): from 1.7 min (4 steps) to 5.7 min (6 steps) on 16 vCPUs, summing to 24 min.", "r²SCAN+U single point with band energies, 3 runs (44 atoms, 90 k-points, spin-polarised): from 62 s to 91 s (both of those: bands at 43 k-points) on 16 vCPUs, summing to 3.9 min.", "Together these used 7.5 vCPU-hours."]}}